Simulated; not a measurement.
{"formula": "Sr2O(CN2)", "space_group": "R-3m", "property": "band gap under pressure", "method": {"name": "r²SCAN, from cells of slightly less and more volume with the shape and atoms relaxed, at 0 K", "program": "dft", "known_error": "In our tests of r²SCAN on nine mostly stiff crystals without moments, the gap's dE/d ln V was on average 1.0 eV from the measured one and its dE/dP 7 meV per GPa, though a soft crystal's error per GPa can be many times that."}, "notes": ["The remaining notes are on the crystal's structure and ground state.", "The gap in r²SCAN is typically 20 to 30% too narrow, by our tests."], "caution": "Some of these results are doubtful; see the notes after them.", "structure": {"cell": {"a": 3.806, "c": 24.217}, "sites": [["Sr", "6c", 0, 0, 0.2268], ["C", "3a", 0, 0, 0], ["O", "3b", 0, 0, 0.5], ["N", "6c", 0, 0, 0.0507]], "relaxed_in": "r²SCAN", "starting_structure": "a calculated one, made by putting other elements into a structure from the Materials Project or the Crystallography Open Database and relaxing it with the learned potential PET-OMat"}, "values": {"gap_slope_with_pressure_meV_per_GPa": null, "gap_slope_with_log_volume_eV": null, "least_direct_gap_slope_with_log_volume_eV": 1.0, "hydrostatic_bulk_modulus_GPa": 73.5}, "ground_state": {"method": "r²SCAN", "program": "dft", "energy_above_hull_meV_per_atom": 27, "band_gap_eV": 4.06, "magnetic_order": "none"}, "notes_on_the_results": {"notes": ["With 2% less and more volume (steps of 0.02 in ln V), and the shape and atoms relaxed, the pressure changes by +1.54 and −1.40 GPa, which is a bulk modulus of 73.5 GPa. Each 1% of volume changes a by 0.41% and c by 0.18%.", "The r²SCAN gap changes by −14 meV when squeezed and by −25 meV when stretched. Those make no single slope, as the bottom of the conduction bands moves to another k-point when stretched. The squeezed side alone gives a dE/d ln V of 0.72 eV and the stretched side −1.25, and neither counts as a result.", "The least direct gap changes by −21 meV when squeezed and by +19 meV when stretched, so its dE/d ln V is 1.00 eV and its dE/dP is −13.6 meV per GPa."]}, "run_times": {"this_property": ["r²SCAN relaxation in a fixed cell, 5 runs (6 atoms, 400 k-points): from 6 s (1 step) to 13 s (4 steps) on 4 vCPUs (AMD EPYC), summing to 47 s.", "r²SCAN single point with band energies, 3 runs (6 atoms, 100 k-points, bands at 46 k-points): 5 to 6 s each on 4 vCPUs (AMD EPYC), summing to 17 s.", "Together these used 4.3 vCPU-minutes."]}}